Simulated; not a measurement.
{"formula": "BaTe2", "space_group": "I4/mcm", "property": "barrier to an ion's migration", "of": {"ion": "Ba", "charge": 2, "mechanism": "vacancy", "path": "the easiest"}, "method": {"name": "r²SCAN+rVV10 in a supercell, on paths from nudged elastic bands in the learned potential PET-MAD", "program": "The DFT code, with UPET 0.3.1 and ASE 3.30 for the paths", "known_error": "For doubly charged ions in crystals without moments we have compared only four barriers with measurements, which plain r²SCAN missed by 0.1 to 0.3 eV, three of them too low."}, "notes": ["The barrier is the least energy, above the lowest form of one isolated vacancy, at which the hops that were found join into an endless path. The energy to make the vacancy, its binding to other defects, and zero-point motion are left out.", "The supercell has 48 atoms and repeats every 13.5 Å, with the crystal's lattice held. The vacancy is made by removing Ba²⁺, against a uniform background charge, so no polaron goes with it.", "The potential's own figures and the size corrections come from structures that the learned potential PET-MAD relaxed and DFT didn't. The potential was trained on r²SCAN, and has no notion of charge.", "Each energy has its own size correction, for the strain between the defect and its periodic copies, which the potential finds in a cell of 288 atoms. By a sum over point charges, the charge's interaction with its copies makes the barrier too high by about 0.8 eV divided by the static permittivity, which wasn't calculated.", "The search follows a limited number of forms and hops, and can miss a lower path.", "Fixed settings of the search for hops, unless a run says otherwise: BFGS relaxes the defect's forms to 0.015 eV/Å or for 150 steps, whichever comes first. Each hop is first relaxed halfway along, in up to 5 of the roomiest ways past the atoms in between. Only hops that may bear on a barrier, and a few more, get a band, by one of those ways. Another way gets one only if its middle lies below that band's top, so a lower way can be missed. A band starts with 5 to 9 images between its ends, and has springs of 1 eV/Å² and the improved tangent. FIRE moves it to 0.3 eV/Å or for 25 steps, and then, with its top image climbing and looser limits for the others, to 0.04 eV/Å or for 80 steps. A band that passes a resting place is split there. A top image that hasn't settled is then moved on its own, by BFGS. A hop is given up if its ends relax to other places, if over 0.12 eV/Å is left on its top image, or if an atom jumps over 2.2 Å between images. In a larger cell BFGS relaxes each form and saddle to 0.01 eV/Å or for 110 steps, with a saddle kept from moving along its unstable mode, or along its band if none is found. It counts as lost there if its fastest atom's distance to one of its 4 nearest neighbours changes by over 0.3 Å. Any band still running 120 minutes into the search is stopped, and so is any relaxation at 180 minutes.", "Fixed settings of the denser bands in PET-MAD: up to 12 hops that still have no saddle, and may decide the easiest path or the barrier that was asked for, get such bands from two starts, and keep the lower. Those have 7 to 35 images between their ends, whatever number the run has set, and springs of 5 eV/Å². FIRE moves them whole for up to 250 steps, and only then do their top images climb, by BFGS. They are given up 220 minutes into the search, and in this potential the search's other two limits on time are 180 minutes longer than usual.", "Fixed settings of DFT's correction of a hop: it takes up to 10 quasi-Newton steps, which start from the potential's force constants and move no atom over 0.2 Å. They end once the next is predicted to change the energy by under 0.02 eV, or 0.06 after the last that is allowed, and that change is added. A saddle whose first forces reach 0.15 eV/Å (rms) is also tested by a step off it, if any step is left.", "The values leave out spin–orbit coupling.", "The remaining notes are on the crystal's structure and ground state.", "Without spin–orbit coupling, a narrow gap in r²SCAN+rVV10 of a compound of Sb, Te, Hg or Tl can be too wide as well as too narrow."], "caution": "Some of these results are doubtful; see the notes after them.", "values": {"barrier_eV": 0.91, "path_crosses_the_crystal": "in the ab plane", "hops_calculated_in_DFT": [{"between": "two Ba sites", "length_Å": 5.09, "direction": "along ⟨110⟩", "saddle_above_the_lowest_form_eV": 0.91}], "neighbours_of_the_moving_ion": {"at_the_limiting_saddle": "6 Te at 3.34 to 3.59 Å", "nearest_other_atom_there": "Te at 4.72 Å", "nearest_Te_there_had_they_not_moved": "2.51 to 3.66 Å", "nearest_Te_when_it_is_on_its_lattice_site": "8 at 3.58 Å"}, "size_correction_in_the_barrier_eV": 0.01, "by_the_learned_potential_alone": {"barrier_eV": 1.05, "energies_along_the_limiting_hop_without_size_correction_eV": [0.0, 0.17, 0.53, 0.83, 0.97, 1.03, 0.98, 0.84, 0.54, 0.17, 0.0], "limiting_hop_bows_by_Å": 0.0}}, "structure": {"cell": {"a": 7.204, "c": 8.925}, "sites": [["Ba", "4a", 0, 0, 0.25], ["Te", "8h", 0.1368, 0.6368, 0]], "relaxed_in": "r²SCAN+rVV10", "starting_structure": "a calculated one from the Materials Project"}, "ground_state": {"method": "r²SCAN+rVV10", "program": "dft", "energy_above_hull_meV_per_atom": 0, "magnetic_order": "none"}, "notes_on_the_results": {"notes": ["On the potential's vacancy and saddle, r²SCAN+rVV10 found forces of 0.05 eV/Å (rms). Relaxing them in r²SCAN+rVV10 moved atoms by up to 0.10 Å. That took 1 step for the vacancy and 1 step for the saddle.", "Of 4 candidate hops, the potential has a finished band for 2. With no correction for the cell's size, it has the limiting hop's top at 1.03 eV. The lowest hop that this calculation left to the potential is one of 4.46 Å along c, with its top at 1.35 eV. Those with no finished band include one of 7.20 Å along a, whose roughly relaxed middle lies at 3.46 eV.", "Joining hops into one network in all three directions takes 1.23 eV, by a calculation that rests partly on structures which only the potential relaxed.", "To the potential this lattice is squeezed, with a mean pressure of 0.7 GPa, which can shift its own values.", "In the supercell the potential has 1.03 eV for the saddle that limits its own easiest path, and on the same structures, with no atom moved, a second potential, PET-OMat, has 0.84 eV.", "The remaining notes are on the crystal's structure and ground state.", "Learned potentials relaxed some other structures of this formula and put them higher, and DFT didn't calculate them, so one may still be lower."]}, "run_times": {"this_property": ["The learned potential PET-MAD, relaxations and nudged elastic bands for a vacancy's hops, then single points of the smaller cell in PET-OMat (47 atoms, at least 2 paths, minima and saddles relaxed again with 287 atoms): 2.1 min on 16 vCPUs (AMD EPYC).", "The learned potential PET-MAD, finite-difference Hessian to precondition DFT's steps, 2 runs (47 atoms): 31 to 34 s each on 4 vCPUs (AMD EPYC).", "r²SCAN+rVV10 single point, 2 runs (47 atoms, 4 k-points, charged cell): 43 to 45 s each on 4 vCPUs.", "r²SCAN+rVV10 single point, 2 runs (47 atoms, 4 k-points, charged cell): 15 s each on 16 vCPUs (AMD EPYC).", "Together these used 52 vCPU-minutes."]}}